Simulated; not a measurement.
{"formula": "Ba3EuI8", "space_group": "I4/mmm", "property": "orbital make-up of the electronic states", "method": {"name": "r²SCAN+rVV10, with Löwdin's projections of the states", "program": "our DFT code", "known_error": "In our tests on 61 crystals, our DFT code and VASP agreed within 0.05 eV on a centre and 1 point on a share nine times in ten, but another choice of orbitals often changes a share by 10 to 60% of itself, and typically moves a centre by 0.1 eV, or by 0.3 for an early metal's d and 0.7 for a metal's p."}, "notes": ["Our DFT code projects the states on free atoms' orbitals, made orthogonal by Löwdin's method, and our own script averages over energy, so counts and shares are approximate.", "A shell's centre is the mean energy of the middle 80% of its filled states, over all its element's atoms, and its marks are the means around their 10% and 90% points. Its count includes its share of the bonds, so a formally empty shell has one too.", "Energies are from the valence-band top, and states are counted down to −12 eV, or −17 for Ba 5p, Eu 5d and I 5p. A shell may have gaps between its marks, so its centre is a mean and needn't be a level. Weight in a distant band can pull a mark far out, and the centre too.", "The shares of the highest filled and the lowest empty state are means over any states that are degenerate with them. Those within 0.3 eV can differ, since a flatter band nearby can outweigh that state.", "The rest of the states lies in shells that aren't named, such as most elements' outer s, or in no orbital, as between the atoms. Most metals' empty p shells aren't projected on, so their neighbours' counts and shares take in part of that weight.", "The empty d shell of Ba is projected on for the shares, and not for the counts.", "The d shells of Ba and Eu are wide enough to take in part of the neighbours' states, so their weight in the filled states can be too high.", "These states are calculated without spin–orbit coupling, which would split Ba 5p, Eu 4f and I 5p.", "The remaining notes are on the crystal's structure and ground state.", "r²SCAN can make the volume of a compound of divalent Eu 5% too small.", "r²SCAN puts europium's filled 4f states too high, so the real gap may be much wider than r²SCAN's.", "With spin–orbit coupling a gap in r²SCAN+rVV10 is usually too narrow, so it needn't be nearer the real one than the gap without.", "r²SCAN+rVV10 can choose the wrong magnetic order, or give one to a crystal that really has none."], "caution": "The crystal's structure or ground state is in some doubt; see the notes after the results.", "structure": {"cell": {"a": 8.161, "c": 16.313}, "sites": [["Ba", "2a", 0, 0, 0], ["Ba", "4d", 0, 0.5, 0.25], ["Eu", "2b", 0, 0, 0.5], ["I", "16m", 0.2449, 0.2449, 0.3774]], "relaxed_in": "r²SCAN+rVV10", "starting_structure": "a calculated one from the Alexandria database"}, "values": {"filled_shells": {"Ba 5p": {"electrons_per_atom": 6.0, "centre_eV": -14.43, "lower_mark_eV": -14.7, "upper_mark_eV": -13.5}, "Eu 5d": {"electrons_per_atom": 1.1, "centre_eV": null, "lower_mark_eV": null, "upper_mark_eV": -2.7}, "Eu 4f": {"electrons_per_atom": 7.0, "centre_eV": -0.09, "lower_mark_eV": -0.1, "upper_mark_eV": 0.0}, "I 5p": {"electrons_per_atom": 5.7, "centre_eV": -3.4, "lower_mark_eV": -4.3, "upper_mark_eV": -2.4}}, "shares_within_0.3_eV_of_the_valence_band_top_percent": {"Eu 4f": 99, "I 5p": 1}, "shares_within_0.3_eV_of_the_conduction_band_bottom_percent": {"Ba 5d": 64, "Eu 5d": 3, "I 5p": 2, "the rest": 30}, "shares_of_the_highest_filled_state_percent": {"Eu 4f": 95, "I 5p": 4}, "shares_of_the_lowest_empty_state_percent": {"Ba 5d": 66, "I 5p": 1, "the rest": 32}, "other_spins_edge_below_the_valence_band_top_eV": 2.01, "other_spins_edge_above_the_conduction_band_bottom_eV": 0.15, "top_and_bottom_have_opposite_spins": false}, "ground_state": {"method": "r²SCAN+rVV10", "program": "our DFT code", "energy_above_hull_meV_per_atom": 48, "magnetic_order": "ferromagnetic", "kind_of_order_is_decided_in_this_method": false}, "notes_on_the_results": {"notes": ["Part of Eu 5d lies far down, among the s bands, which pull its lower mark down to −13.5 eV, and can pull its centre too, which comes out at −5.48 eV, so neither is given as a value.", "The highest energy at which Ba 5p holds most of the states is −14.32 eV, and the next band begins 0.40 eV above that.", "The remaining notes are on the crystal's structure and ground state.", "The magnetic order is undecided, since the lowest states are too close to rank with confidence. The spins lie 8.2 Å or more apart and hardly couple, so they would be paramagnetic at all but the lowest temperatures.", "The gap depends on the order: in r²SCAN+rVV10 and on the same k-points, another state, with opposed spins and no net moment, has a gap that is 0.10 eV wider."]}, "run_times": {"this_property": ["Our DFT code, r²SCAN+rVV10 single point with density of states, 2 runs (12 atoms, 4×4×4 k-mesh, 8×8×8 k-mesh for the density of states, spin-polarised): 1.9 to 2.4 min each on 16 vCPUs (Intel Xeon).", "Of these, the runs added for the analysis of the shells (methods run: r²SCAN+rVV10) used 38 vCPU-minutes.", "Of these, the runs added for the analysis of the band edges (methods run: r²SCAN+rVV10) used 30 vCPU-minutes.", "A calculation may also rest on runs that weren't added for it."]}}